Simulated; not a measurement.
{"formula": "Ca2MgAu2In3", "space_group": "Cm", "property": "relaxed structure and formation energy", "method": {"name": "r²SCAN", "program": "our DFT code", "known_error": "On alloys and other crystals with few anions or none in our tests, it missed measured formation enthalpies by 0.05 eV per atom and volumes by 1.5% on average. Its competing phases and elements may have used any of our builds. Put on one zero, their energies agreed within 0.13 meV per atom in nine of ten, but about one magnetic run in fifty ended in another state."}, "notes": ["A learned potential took the relaxation's first steps, and DFT finished it. No distortion of lower symmetry was looked for, except any that an order of spins or orbitals brings, so the crystal may be unstable against one.", "The values with spin–orbit coupling rest on a further run, with no atom moved. All the others leave it out. In our tests on six compounds, our DFT code and VASP differed by 0.01 eV per atom on average in the coupling's effect on the formation energy.", "The hull is built from a list of measured and predicted phases of these elements, in the same method. Most of those were relaxed by a learned potential and then loosely by DFT, which in a few left the potential's cell as it was.", "In our tests the cohesive energies of 22 transition metals missed by 0.4 eV per atom on average, and a compound carries its elements' errors in proportion.", "The states at the Fermi level are averaged over about 0.1 eV.", "A label such as Ca1 counts that element's sites, in the structure's order.", "Our list of phases has no other structure of this formula, so none was compared."], "values": {"formation_energy_eV_per_atom": -0.64, "energy_above_hull_meV_per_atom": 22, "cohesive_energy_eV_per_atom": 3.13, "band_gap_eV": 0.0, "states_at_fermi_level_per_eV_per_atom": 0.34, "unenhanced_sommerfeld_coefficient_mJ_per_K2_per_mol_of_atoms": 0.8, "density_g_per_cm3": 7.43, "volume_Å3_per_atom": 23.55, "magnetic_order": "none", "formation_energy_with_spin_orbit_eV_per_atom": -0.657, "band_gap_with_spin_orbit_eV": 0.0, "states_at_fermi_level_with_spin_orbit_per_eV_per_atom": 0.35, "dimensions_of_bonding": 3, "is_polar": true, "nearest_neighbours_Å": {"Mg–Au": 2.74, "Au–In": 2.82, "Ca–Au": 3.02}, "neighbours": {"Ca1": "3 Au (1 at 3.09 and 2 at 3.18 Å), 8 In at 3.36 to 3.53 Å and 2 Mg at 3.41 Å", "Ca2": "3 Au (1 at 3.02 and 2 at 3.23 Å), 7 In at 3.34 to 3.51 Å and 3 Mg (1 at 3.37 and 2 at 3.60 Å)", "Mg": "3 Au (1 at 2.74 and 2 at 2.80 Å), 4 In (1 at 3.06, 1 at 3.17 and 2 at 3.31 Å) and 5 Ca (1 at 3.37, 2 at 3.41 and 2 at 3.60 Å)", "Au1": "1 Mg at 2.74 Å, 5 In (1 at 2.82, 2 at 2.87 and 2 at 2.90 Å) and 3 Ca (1 at 3.09 and 2 at 3.18 Å)", "Au2": "2 Mg at 2.80 Å, 4 In (1 at 2.82, 2 at 2.86 and 1 at 2.87 Å) and 3 Ca (1 at 3.02 and 2 at 3.23 Å)", "In1": "3 Au (1 at 2.82 and 2 at 2.86 Å), 3 In (1 at 3.06 and 2 at 3.39 Å), 1 Mg at 3.06 Å and 5 Ca (2 at 3.36, 1 at 3.46 and 2 at 3.51 Å)", "In2": "3 Au (1 at 2.82 and 2 at 2.90 Å), 1 In at 3.10 Å, 3 Mg (1 at 3.17 and 2 at 3.31 Å) and 5 Ca (2 at 3.36, 2 at 3.49 and 1 at 3.53 Å)", "In3": "3 Au at 2.87 Å, 4 In (1 at 3.06, 1 at 3.10 and 2 at 3.39 Å) and 5 Ca (2 at 3.34, 1 at 3.47 and 2 at 3.52 Å)"}, "lowest_mixture_of_other_formulas": [{"formula": "CaIn2", "space_group": "P6_3/mmc", "share_of_atoms": 0.375, "formation_energy_eV_per_atom": -0.594, "structure_is_from": "the Materials Project"}, {"formula": "CaAuIn", "space_group": "Pnma", "share_of_atoms": 0.375, "formation_energy_eV_per_atom": -0.765, "structure_is_from": "the Materials Project"}, {"formula": "MgAu", "space_group": "Pm-3m", "share_of_atoms": 0.25, "formation_energy_eV_per_atom": -0.61, "structure_is_from": "the Materials Project"}], "energy_above_that_mixture_meV_per_atom": 22}, "structure": {"cell": {"a": 10.655, "b": 4.516, "c": 7.833, "beta": 90.42}, "sites": [["Ca", "2a", 0, 0, 0], ["Ca", "2a", 0.1372, 0, 0.5027], ["Mg", "2a", 0.4172, 0, 0.3051], ["Au", "2a", 0.2896, 0, -0.0004], ["Au", "2a", 0.8534, 0, 0.4975], ["In", "2a", 0.43, 0, 0.6958], ["In", "2a", 0.7034, 0, 0.1989], ["In", "2a", 0.7069, 0, 0.8029]], "relaxed_in": "r²SCAN", "before_relaxation": {"source": "a calculated one from the Open Quantum Materials Database", "space_group": "Cm", "cell": {"a": 10.719, "b": 4.565, "c": 7.824, "beta": 90.16}, "sites": [["Ca", "2a", 0, 0, 0], ["Ca", "2a", 0.1409, 0, 0.5007], ["Mg", "2a", 0.4217, 0, 0.3044], ["Au", "2a", 0.2906, 0, 0.0018], ["Au", "2a", 0.8573, 0, 0.4948], ["In", "2a", 0.4329, 0, 0.6957], ["In", "2a", 0.7015, 0, 0.1995], ["In", "2a", 0.7076, 0, 0.8015]]}}, "notes_on_the_results": {"notes": ["The formation energy is relative to fcc Ca, hcp Mg, fcc Au and tetragonal In.", "No moments survive from a start with parallel spins."]}, "run_times": {"relaxation_and_ground_state": ["The learned potential PET-MAD, first guess at the structure, which DFT may not use (8 atoms): 15 s on 4 vCPUs (AMD EPYC).", "Our DFT code, r²SCAN single point, 2 runs (8 atoms): 14 s (200 k-points, light settings) and 21 s (60 k-points, spin-polarised) on 4 vCPUs (AMD EPYC).", "Our DFT code, r²SCAN single point, 2 runs (8 atoms): 9 s (200 k-points, spin-polarised, light settings) and 16 s (540 k-points) on 16 vCPUs (AMD EPYC).", "Our DFT code, r²SCAN relaxation (8 atoms, 240 k-points, 5 steps): 16 s on 16 vCPUs (AMD EPYC).", "Our DFT code, r²SCAN single point with band energies (8 atoms, 240 k-points, bands at 377 k-points): 23 s on 16 vCPUs (AMD EPYC).", "Our DFT code, r²SCAN single point with density of states (8 atoms, 108 k-points, 864-point k-mesh for the density of states): 18 s on 16 vCPUs (AMD EPYC).", "Our DFT code, r²SCAN+SOC single point with density of states (8 atoms, 108 k-points, 864-point k-mesh for the density of states): 59 s on 16 vCPUs (AMD EPYC).", "Together these used 41 vCPU-minutes."]}}